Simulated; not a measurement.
{"formula": "Sc3PTe2", "space_group": "C2/c", "property": "relaxed structure and formation energy", "method": {"name": "r²SCAN", "program": "dft", "known_error": "On compounds other than oxides and halides in our tests, it missed measured formation enthalpies by 0.06 eV per atom and volumes by 1.6% on average. Its competing phases and elements may have used any of our builds. Put on one zero, their energies agreed within 0.13 meV per atom in nine of ten, but about one magnetic run in fifty ended in another state."}, "notes": ["A learned potential took the relaxation's first steps, and DFT finished it. No distortion of lower symmetry was looked for, except any that an order of spins or orbitals brings, so the crystal may be unstable against one.", "The values with spin–orbit coupling rest on a further run, with no atom moved. All the others leave it out.", "The hull is built from a list of measured and predicted phases of these elements, in the same method. Most of those were relaxed by a learned potential and then loosely by DFT, which in a few left the potential's cell as it was.", "In our tests the cohesive energies of 22 transition metals missed by 0.4 eV per atom on average, and a compound carries its elements' errors in proportion.", "The states at the Fermi level are averaged over about 0.1 eV.", "A label such as Sc1 counts that element's sites, in the structure's order.", "The formation energy is relative to hcp Sc (ferromagnetic in r²SCAN, unlike the real metal; the moments lower that metal by about 40 meV per Sc atom), black P (measured enthalpies usually start from red P or else from white P, which lies higher) and trigonal Te."], "structure": {"cell": {"a": 7.109, "b": 12.028, "c": 6.916, "beta": 109.91}, "sites": [["Sc", "4c", 0.25, 0.25, 0], ["Sc", "8f", 0.1994, 0.0692, 0.4948], ["P", "4e", 0, 0.9095, 0.25], ["Te", "4e", 0, 0.2606, 0.25], ["Te", "4e", 0, 0.5795, 0.25]], "relaxed_in": "r²SCAN", "before_relaxation": {"source": "a calculated one from the Alexandria database", "space_group": "C2/c", "cell": {"a": 7.131, "b": 12.035, "c": 6.898, "beta": 109.96}, "sites": [["Sc", "4c", 0.25, 0.25, 0], ["Sc", "8f", 0.1975, 0.069, 0.4925], ["P", "4e", 0, 0.9082, 0.25], ["Te", "4e", 0, 0.2623, 0.25], ["Te", "4e", 0, 0.5785, 0.25]]}}, "values": {"formation_energy_eV_per_atom": -1.453, "energy_above_hull_meV_per_atom": 71, "cohesive_energy_eV_per_atom": 4.79, "band_gap_eV": 0.0, "states_at_fermi_level_per_eV_per_atom": 0.6, "unenhanced_sommerfeld_coefficient_mJ_per_K2_per_mol_of_atoms": 1.41, "density_g_per_cm3": 5.03, "volume_Å3_per_atom": 23.17, "magnetic_order": "none", "formation_energy_with_spin_orbit_eV_per_atom": -1.447, "band_gap_with_spin_orbit_eV": 0.0, "states_at_fermi_level_with_spin_orbit_per_eV_per_atom": 0.6, "dimensions_of_bonding": 3, "is_polar": false, "nearest_neighbours_Å": {"Sc–P": 2.63, "Sc–Te": 2.87}, "neighbours": {"Sc1": "2 P at 2.78 Å and 4 Te at 2.87 Å [ScP₂Te₄ octahedron]", "Sc2": "2 P at 2.63 Å, 4 Te at 2.88 to 3.15 Å and 2 Sc at 3.31 and 3.60 Å [ScP₂Te₄ octahedron, angles 79 to 102°]", "P": "6 Sc (4 at 2.63 and 2 at 2.78 Å)", "Te1": "6 Sc (2 at 2.87, 2 at 2.92 and 2 at 3.05 Å)", "Te2": "6 Sc (2 at 2.87, 2 at 2.88 and 2 at 3.15 Å)"}, "lowest_mixture_of_other_formulas": [{"formula": "Sc2PTe", "space_group": "P6_3/mmc", "share_of_atoms": 0.667, "formation_energy_eV_per_atom": -1.615, "structure_is_by_analogy": true}, {"formula": "ScTe", "space_group": "P6_3/mmc", "share_of_atoms": 0.333, "formation_energy_eV_per_atom": -1.342, "structure_is_from": "the Materials Project"}], "energy_above_that_mixture_meV_per_atom": 71}, "notes_on_the_results": {"notes": ["Through its 2 P and 4 Te, each Sc shares edges with 12 Sc, and corners with 6 Sc (Sc–P/Te–Sc 166 to 176°).", "Another structure of this formula, one from Alexandria in space group C2/m, lies 35 meV per atom below the crystal. That structure has a formation energy of −1.489 eV per atom and 23.2 Å³ per atom, and is listed with 12 atoms in its primitive cell. On its own mesh of k-points, that structure's gap is zero in r²SCAN.", "No lower state came from starting with parallel or opposed spins. The first, coarse run had moments, which died in the relaxation."]}, "run_times": {"relaxation_and_ground_state": ["The learned potential PET-MAD, first guess at the structure, which DFT may not use (12 atoms): 11 s on 4 vCPUs (Intel Xeon).", "r²SCAN single point, 3 runs (12 atoms): from 15 s (120 k-points, light settings) to 25 s (5×5×5 k-mesh, light settings) on 4 vCPUs (Intel Xeon), summing to 64 s.", "r²SCAN single point, 10 runs: from 9 s (12 atoms, 5×5×5 k-mesh, spin-polarised, light settings) to 38 s (24 atoms, 90 k-points, spin-polarised, light settings) on 16 vCPUs, summing to 3.3 min.", "r²SCAN relaxation, 2 runs (12 atoms, 160 k-points, spin-polarised, 5 steps): 37 to 46 s each on 16 vCPUs (Intel Xeon).", "r²SCAN single point with band energies (12 atoms, 180 k-points, bands at 222 k-points): 50 s on 16 vCPUs (Intel Xeon).", "r²SCAN single point with density of states (12 atoms, 80 k-points, 640-point k-mesh for the density of states): 12 s on 16 vCPUs (Intel Xeon).", "r²SCAN+SOC single point with density of states (12 atoms, 80 k-points, 640-point k-mesh for the density of states): 75 s on 16 vCPUs (Intel Xeon).", "Together these used 1.9 vCPU-hours."]}}